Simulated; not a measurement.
{"formula": "MnAl", "space_group": "P4/mmm", "property": "vacancy", "of": {"defect": "Al vacancy", "charge": 0}, "method": {"name": "r²SCAN supercell, relaxed in a fixed cell", "program": "dft", "known_error": "In 25 pure metals the vacancy's energy was 0.3 eV from the measured one on average and up to 1.1 eV off; no alloy or metallic compound was checked, and of magnetic compounds only two oxides, whose O vacancies were 0.3 and 0.9 eV too high."}, "notes": ["It is in an antiferromagnetic supercell of 64 atoms that repeats every 10.6 Å.", "In the compound the chemical potential of Al is at most its element's, and wherever it is lower, the vacancy costs less by as much.", "The remaining notes are on the crystal's structure and ground state.", "r²SCAN can give a metal moments that are too large, or that the real one lacks, and can choose the wrong order.", "r²SCAN's large moments on Mn made several metals' volumes over 5% too large in our tests."], "values": {"formation_energy_with_its_atom_put_in_its_element_eV": 2.75, "the_same_with_no_atom_moved_eV": 2.77, "element_as": "fcc Al (space group Fm-3m)", "change_of_net_moment_muB": 0.0}, "structure": {"cell": {"a": 2.786, "c": 3.578}, "sites": [["Mn", "1a", 0, 0, 0], ["Al", "1d", 0.5, 0.5, 0.5]], "relaxed_in": "r²SCAN", "starting_structure": "a calculated one from the Materials Project"}, "ground_state": {"method": "r²SCAN", "program": "dft", "energy_above_hull_meV_per_atom": 0, "magnetic_order": "antiferromagnetic"}, "notes_on_the_results": {"notes": ["Relaxing moves the nearest atoms: 8 Mn by under 0.01 Å on average; 4 Al by 0.03 Å outwards on average.", "A learned potential (PET-OMat) gave DFT its first guess, and found no other low minimum by pushing the atoms around this vacancy."]}, "run_times": {"this_property": ["The learned potential PET-OMat, relaxations of a supercell with a vacancy (63 atoms, 1 defect position): 23 s on 16 vCPUs (Intel Xeon).", "r²SCAN relaxation in a fixed cell, 2 runs (16 k-points, spin-polarised, 4 steps): 2.2 min (63 atoms) and 3.0 min (64 atoms) on 16 vCPUs (AMD EPYC).", "r²SCAN single point, 2 runs (4 atoms, spin-polarised): 4 s (256 k-points) and 23 s (3,072 k-points) on 4 vCPUs (AMD EPYC).", "r²SCAN single point, 2 runs (63 atoms, spin-polarised): 58 s (16 k-points) and 8.0 min (192 k-points) on 16 vCPUs (AMD EPYC).", "Together these used 3.9 vCPU-hours.", "Its runs, timed or not, include those on the perfect crystal, but not any shared ones behind its element's energy."]}}